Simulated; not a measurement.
{"formula": "Ba6P2Br3Cl", "space_group": "C2/m", "property": "electric field gradients and quadrupole couplings", "method": {"name": "r²SCAN+rVV10", "program": "dft", "known_error": "In our tests on 74 crystals, 83 quadrupole couplings of various elements lay typically 10% from the measured ones, and within 25% four times in five, though small ones can be far off."}, "notes": ["The gradients are for atoms at rest. Vzz is the tensor's principal value of largest size. A coupling is the size of eQVzz/h, for the isotope's tabulated quadrupole moment Q (Stone, IAEA, INDC(NDS)-0833, 2021). A site's number counts its element's sites in the structure's order."], "caution": "Some of these results are doubtful; see the notes after them.", "values": {"sites": {"Ba1": {"Vzz_1e21_V_per_m2": 9.33, "asymmetry": 0.57, "isotope": "137Ba", "quadrupole_coupling_size_MHz": 53.2, "highest_NQR_line_MHz": 28.0}, "Ba2": {"Vzz_1e21_V_per_m2": 4.06, "asymmetry": 0.15, "isotope": "137Ba", "quadrupole_coupling_size_MHz": 23.1, "highest_NQR_line_MHz": 11.6}, "Ba3": {"Vzz_1e21_V_per_m2": -9.67, "asymmetry": 0.0, "isotope": "137Ba", "quadrupole_coupling_size_MHz": 55.2, "highest_NQR_line_MHz": 27.6}, "P": {"Vzz_1e21_V_per_m2": -0.79, "asymmetry": 0.91}, "Br1": {"Vzz_1e21_V_per_m2": -2.91, "asymmetry": 0.4, "isotope": "79Br", "quadrupole_coupling_size_MHz": 21.7, "highest_NQR_line_MHz": 11.1}, "Br2": {"Vzz_1e21_V_per_m2": -1.92, "asymmetry": 0.34, "isotope": "79Br", "quadrupole_coupling_size_MHz": 14.3, "highest_NQR_line_MHz": 7.29}, "Cl": {"Vzz_1e21_V_per_m2": -1.12, "asymmetry": 0.22, "Vzz_axis": "at 24° to its shortest bond (to Ba)", "isotope": "35Cl", "quadrupole_coupling_size_MHz": 2.21, "highest_NQR_line_MHz": 1.11}}}, "structure": {"cell": {"a": 20.293, "b": 4.626, "c": 9.283, "beta": 104.79}, "sites": [["Ba", "4i", 0.1642, 0, 0.6006], ["Ba", "4i", 0.1738, 0, 0.0651], ["Ba", "4i", 0.493, 0, 0.2537], ["P", "4i", 0.3373, 0, 0.1754], ["Br", "2a", 0, 0, 0], ["Br", "4i", 0.3341, 0, 0.6678], ["Cl", "2c", 0, 0, 0.5]], "relaxed_in": "r²SCAN+rVV10", "starting_structure": "a calculated one from the Alexandria database"}, "ground_state": {"method": "r²SCAN+rVV10", "program": "dft", "energy_above_hull_meV_per_atom": 18, "magnetic_order": "none"}, "notes_on_the_results": {"notes": ["At Cl, a coarser mesh of k-points changes the gradient by 9%.", "By Löwdin's projections, Cl's p orbital along the axis of Vzz holds 1.80 electrons, and the two across it 1.80 each on average. These counts move charge from anions to cations, so they compare only between sites with like neighbours, and to about 0.03 electron. In our tests an imbalance of under 0.2 electron followed the gradient poorly.", "At Ba1, Ba2, Ba3, P, Br1 and Br2, a coarser mesh of k-points may change the gradient by up to a quarter, or by 0.04 × 10²¹ V/m² where it is small.", "Where the asymmetry is near 1, Vzz's sign and axis say little."]}, "run_times": {"this_property": ["r²SCAN+rVV10 single point with electric field gradients, 2 runs (12 atoms): 8 s (240 k-points) and 25 s (525 k-points) on 16 vCPUs (AMD EPYC).", "r²SCAN+rVV10 single point (12 atoms, 240 k-points): 29 s on 16 vCPUs (Intel Xeon).", "Together these used 17 vCPU-minutes."]}}